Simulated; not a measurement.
{"series": "Guests making the same hops into vacancies of amorphous Ti₃₈B₂₅N₃₇, in which only the guest changes", "guest": "Sb", "host": "amorphous Ti₃₈B₂₅N₃₇", "what": "One Sb atom on a site of Ti, hopping into a vacancy of that site's element beside it. A real glass needn't diffuse by vacancies, which can close up, above all when it's warm.", "method": "Plane-wave PAW DFT in our DFT code, in neutral cells at the host's own lattice, with a Gaussian smearing of 0.1 eV and no vibrational terms. r²SCAN relaxed the atoms to about 0.025 eV/Å, and ran climbing-image elastic bands to 0.06, at the one k-point (¼, ¼, ¼) and without the program's default test that a top has only one unstable direction. Its energies are single points with a search for lower electronic states, on a shifted 2×2×2 mesh, with a smooth cutoff centred on 510 eV, and are extrapolated to no smearing. PBEsol and RPBE have the same structures, scaled to the host's volume in that functional, with no relaxation or search of their own, so a very low barrier can come out negative. They start from r²SCAN's state, or for a foreign guest from V to Ni afresh, with a moment on it.", "search": "The learned potential PET-MAD-S 1.6 tried 24 random vacancies, each with up to three of its nearest like atoms. 24 stayed open at both ends of a hop with a barrier, and each took its easiest such hop. r²SCAN ran 12 of them for the host's own atom, and these are among those that it confirmed. So they aren't a fair sample of all its sites, and probably favour that atom over a guest. A guest starts from that atom's band. The potential also relaxed three bowed paths for it, and r²SCAN ran the lowest that went another way, if that was about as low. Other neighbours' hops, and the vacancy's way back round the guest, weren't tried.", "definitions": "The substitution energy is that of exchanging a host atom for the guest, with both elements as reservoirs. It and the binding count from any lower state to which the host relaxed once its atom was put back (host_settled_by_eV). A vacancy's formation energy is against its own element too. The binding is positive where the guest makes the vacancy cheaper to form. The barrier is the path's top over its start. The activation over the host's own atom is the guest's barrier, less that atom's on the same hop and less the binding. An element's reference is its crystal, relaxed in each functional: rhombohedral Sb; hexagonal close-packed Ti. A rate is (kT/h) exp(−barrier/kT), with that prefactor assumed, for a guest that is already at the start. It ignores the hop back, and so is no rate of diffusion. Neighbours lie within 0.45 Å of the sum of the two covalent radii. Charges and volumes are Bader's, and are null where the program warned of unstable basins at or beside the guest, and for Be, whose charges proved erratic. Moments are Hirshfeld's, and in a host that is otherwise no magnet a small one on the cell alone may be an artefact. atoms_near lists those within 3.6 Å of the guest, by their x, y and z from it in Å. band is at the one k-point, and gives each image's distance of the guest from its start in Å, and its energy in eV. Of the other bands, an unfinished one was usually stopped as too high, so its top is no saddle, and one to no well ends under 0.05 eV below its top. band's_warnings are the program's own codes. estimated_change_at_a_relaxed_volume_eV comes from the pressures and the bulk modulus, and isn't included in any value.", "lab_check": "This sort of host hasn't been checked. In metallic glasses, changes between guests in the main method's mean activation over the host's own atom missed those in measured activation energies of diffusion by 105% of their size.", "known_errors": "Sites differ, and one guest's barriers in one host scatter by a median 60% of their mean. A missed path leaves a barrier too high. Twice as many bowed paths from another seed moved 48 barriers by a mean of 0.000 eV (0.0% of their mean size). Going from the one k-point to the mesh moved 1309 barriers of voids and vacancies by a mean of 0.05 eV (5% of their mean size), and a 3×3×3 mesh then moved 16 voids' barriers by a mean of 0.02 eV (1% of their mean size). VASP's r²SCAN, on the same structures, differed from 23 barriers by a mean of 0.005 eV (0.5% of their mean size). The test of a top's order left 13 voids' barriers unchanged, 12 of them in metallic glasses. Three more, in trial cells of nitrides, gave no comparison, as the repeat found a lower start. No larger cell was tried.", "the_host": {"cells": "3 periodic cells with no surface, chosen from four or five for a low energy and no strong Bragg peak, though so small a cell can be partly ordered or demixed. Learned potentials quenched them from the melt (NEP89, under 1 GPa, at about 7 and 8 K/ps; PET-MAD-S 1.6 at about 300 K/ps), with springs to keep hot anions from pairing. The learned PET-MAD-S 1.6 annealed each briefly and kept whichever of 400 or more local disturbances, swaps of unlike atoms among them, lowered it, and r²SCAN relaxed it to about zero stress. Such a glass can still settle further, and a deposited film can be more porous, less pure or crystalline.", "atoms_in_a_cell": {"B": 30, "N": 45, "Ti": 45}, "in_r²SCAN_without_spin": {"density_g_cm3": 4.27, "one_cell's_rough_bulk_modulus_GPa": 180, "states_at_the_Fermi_level_per_eV_and_atom": 0.31, "mean_Bader_charges_e": {"B": 0.27, "N": -1.88, "Ti": 1.7}}}, "over_the_hops": {"on_Ti_sites": {"substitution_energy_eV": {"count": 4, "mean": {"r²SCAN": 5.32, "PBEsol": 5.07, "RPBE": 4.89}, "r²SCAN's_range": [4.55, 6.14], "r²SCAN's_standard_error": 0.42, "methods'_agreement_beyond_0.05_eV": {"on_each_member's_sign": {"agree": 4, "disagree": 0}, "on_each_pair's_order": {"agree": 5, "disagree": 0, "too_close_to_tell": 1}}}, "binding_to_the_vacancy_eV": {"count": 4, "mean": {"r²SCAN": 0.67, "PBEsol": 0.58, "RPBE": 0.59}, "r²SCAN's_range": [0.47, 0.98], "r²SCAN's_standard_error": 0.11, "methods'_agreement_beyond_0.05_eV": {"on_each_member's_sign": {"agree": 4, "disagree": 0}, "on_each_pair's_order": {"agree": 5, "disagree": 1}}}, "barrier_eV": {"count": 4, "mean": {"r²SCAN": 0.96, "PBEsol": 0.74, "RPBE": 0.83}, "r²SCAN's_range": [0.64, 1.33], "r²SCAN's_standard_error": 0.18, "methods'_agreement_beyond_0.05_eV": {"on_each_member's_sign": {"agree": 4, "disagree": 0}, "on_each_pair's_order": {"agree": 4, "disagree": 1, "too_close_to_tell": 1}}}, "activation_over_the_host's_own_atom_eV": {"count": 4, "mean": {"r²SCAN": -0.9, "PBEsol": -1.08, "RPBE": -0.92}, "r²SCAN's_range": [-1.02, -0.84], "r²SCAN's_standard_error": 0.04, "methods'_agreement_beyond_0.05_eV": {"on_each_member's_sign": {"agree": 4, "disagree": 0}, "on_each_pair's_order": {"agree": 2, "disagree": 1, "too_close_to_tell": 3}}}}}, "hops": [{"hop": 1, "cell": 1, "between_sites_of": "Ti", "doubts": ["Some of these results are doubtful; see the notes after them."], "barrier_eV": {"r²SCAN": 1.33, "PBEsol": 1.0, "RPBE": 1.0}, "end_over_start_eV": {"r²SCAN": 1.12, "PBEsol": 0.86, "RPBE": 0.86}, "substitution_energy_eV": {"r²SCAN": 4.55, "PBEsol": 4.32, "RPBE": 4.25}, "binding_to_the_vacancy_eV": {"r²SCAN": 0.57, "PBEsol": 0.22, "RPBE": 0.45}, "activation_over_the_host's_own_atom_eV": {"r²SCAN": -0.84, "PBEsol": -0.79, "RPBE": -0.96}, "barrier_of_the_host's_own_atom_eV": {"r²SCAN": 1.59, "PBEsol": 1.57, "RPBE": 1.51}, "vacancy's_formation_energy_with_no_guest_eV": {"PBEsol": 3.95, "RPBE": 3.15}, "log10_of_the_hop's_rate_per_s": {"100 °C": {"r²SCAN": -5.0, "PBEsol": -0.6, "RPBE": -0.6, "spread": 4.4}, "400 °C": {"r²SCAN": 3.2, "PBEsol": 5.7, "RPBE": 5.7, "spread": 2.5}}, "in_r²SCAN": {"with_no_vacancy": {"distance_from_the_site_Å": 0.7, "neighbours": {"B": {"count": 1, "shortest_Å": 2.55, "mean_Å": 2.55}, "N": {"count": 2, "shortest_Å": 2.23, "mean_Å": 2.38}, "Ti": {"count": 6, "shortest_Å": 2.65, "mean_Å": 2.91}}, "charge_e": 0.0, "volume_Å³": 24.5, "moment_μB": 0.0}, "at_the_start": {"neighbours": {"B": {"count": 1, "shortest_Å": 2.46, "mean_Å": 2.46}, "N": {"count": 1, "shortest_Å": 2.22, "mean_Å": 2.22}, "Ti": {"count": 5, "shortest_Å": 2.77, "mean_Å": 2.9}}, "charge_e": 0.08, "volume_Å³": 25.5, "moment_μB": 0.0, "atoms_near": "N -1.85 -1.16 0.40; B -0.19 -0.57 -2.39; N 1.59 2.14 0.37; N -1.82 1.89 0.64; Ti 1.41 -1.05 2.13; Ti 1.95 -1.56 -1.32; Ti -1.10 -2.37 -1.08; Ti -0.21 2.87 -0.41; B 2.72 1.28 0.45; Ti -3.02 0.31 0.86; N -1.31 2.42 -1.96; B 0.35 -2.07 -2.80; Ti -2.20 0.76 -2.64; N 2.63 -0.23 -2.41"}, "at_the_top": {"neighbours": {"B": {"count": 1, "shortest_Å": 2.19, "mean_Å": 2.19}, "N": {"count": 1, "shortest_Å": 2.11, "mean_Å": 2.11}, "Ti": {"count": 6, "shortest_Å": 2.79, "mean_Å": 3.21}}, "charge_e": 0.98, "volume_Å³": 21.0, "moment_μB": 0.0, "cell's_moment_μB": 0.2, "atoms_near": "N -1.67 1.09 -0.68; B -0.50 -1.82 -1.12; N 0.35 0.28 -2.61; N -1.69 0.58 2.09; Ti -0.10 2.02 1.92; N 1.50 0.87 2.20; B -0.57 -0.85 -2.62; Ti -2.53 -0.59 -1.37; N 2.46 -1.44 -0.93; N 2.53 1.51 -1.19; Ti 1.80 -2.77 0.18; B 2.59 -0.01 2.08; Ti -2.85 1.67 0.81; Ti 1.53 -1.66 -2.56; Ti -1.40 1.64 -2.67; Ti 2.68 2.04 0.73; B 0.18 -3.28 -1.29; N 1.06 3.33 0.77"}, "moving_most_across_the_top": "the guest", "at_the_end": {"neighbours": {"B": {"count": 2, "shortest_Å": 2.26, "mean_Å": 2.44}, "N": {"count": 2, "shortest_Å": 2.08, "mean_Å": 2.12}, "Ti": {"count": 5, "shortest_Å": 2.85, "mean_Å": 3.13}}, "charge_e": 1.22, "volume_Å³": 19.3, "moment_μB": 0.0, "cell's_moment_μB": 0.8}, "jump_Å": 2.35, "neighbours_left_behind": 5, "other_atoms_that_moved_over_1_Å": [], "band": [[0.0, 0.0], [0.2, 0.22], [0.4, 0.33], [0.6, 0.49], [0.9, 0.71], [1.5, 1.09], [1.9, 1.35], [2.4, 1.16]], "other_bands'_tops_eV": ["1.35"], "moved_with_spin": false, "rise_in_the_cell's_pressure_from_start_to_top_GPa": 0.69, "estimated_change_at_a_relaxed_volume_eV": {"barrier": -0.07}}, "notes_on_the_results": {"doubts": ["At the start, a host atom lies over 1 Å from its place in the hop of the host's own atom.", "At the end, a host atom lies over 1 Å from its place in the hop of the host's own atom."]}}, {"hop": 2, "cell": 2, "between_sites_of": "Ti", "left_the_site": "With no vacancy beside it, the guest slid 1.2 Å off the site.", "doubts": ["Some of these results are doubtful; see the notes after them."], "barrier_eV": {"r²SCAN": 1.21, "PBEsol": 1.0, "RPBE": 1.16}, "end_over_start_eV": {"r²SCAN": 0.26, "PBEsol": 0.1, "RPBE": 0.32}, "substitution_energy_eV": {"r²SCAN": 4.66, "PBEsol": 4.52, "RPBE": 4.28}, "binding_to_the_vacancy_eV": {"r²SCAN": 0.65, "PBEsol": 0.76, "RPBE": 0.6}, "activation_over_the_host's_own_atom_eV": {"r²SCAN": -1.02, "PBEsol": -1.55, "RPBE": -0.96}, "barrier_of_the_host's_own_atom_eV": {"r²SCAN": 1.58, "PBEsol": 1.79, "RPBE": 1.52}, "vacancy's_formation_energy_with_no_guest_eV": {"r²SCAN": 2.52, "PBEsol": 2.88, "RPBE": 2.03}, "log10_of_the_hop's_rate_per_s": {"100 °C": {"r²SCAN": -3.5, "PBEsol": -0.6, "RPBE": -2.8, "spread": 2.9}, "400 °C": {"r²SCAN": 4.1, "PBEsol": 5.7, "RPBE": 4.4, "spread": 1.6}}, "in_r²SCAN": {"with_no_vacancy": {"distance_from_the_site_Å": 1.2, "neighbours": {"B": {"count": 1, "shortest_Å": 2.61, "mean_Å": 2.61}, "N": {"count": 2, "shortest_Å": 2.1, "mean_Å": 2.28}, "Ti": {"count": 7, "shortest_Å": 2.83, "mean_Å": 3.16}}, "charge_e": 0.26, "volume_Å³": 23.9, "moment_μB": 0.0}, "at_the_start": {"neighbours": {"B": {"count": 1, "shortest_Å": 2.42, "mean_Å": 2.42}, "N": {"count": 1, "shortest_Å": 2.08, "mean_Å": 2.08}, "Ti": {"count": 5, "shortest_Å": 2.9, "mean_Å": 3.11}}, "charge_e": 0.53, "volume_Å³": 24.0, "moment_μB": 0.0, "atoms_near": "N -0.56 -1.66 -1.11; B 0.23 1.17 -2.10; N -1.50 1.23 1.95; B 1.69 1.89 -1.36; Ti 1.47 0.18 2.49; Ti -2.02 -0.52 2.09; B -0.40 2.13 2.08; N 2.57 -1.24 -1.00; N -0.90 2.08 -2.04; Ti -2.22 -2.23 -0.05; N 0.05 3.07 1.04; Ti 1.42 -1.31 -2.61; N 2.60 1.41 1.34; N 0.26 0.20 -3.26; Ti -1.65 -0.87 -2.71; B 2.50 2.21 0.10; B 1.02 3.22 -0.09; N -1.36 -2.53 1.85; B -0.31 -2.71 -2.12; N -0.17 -0.85 3.36; N -3.42 -0.85 0.54; N 2.32 -1.63 2.20"}, "at_the_top": {"neighbours": {"B": {"count": 2, "shortest_Å": 2.54, "mean_Å": 2.58}, "N": {"count": 3, "shortest_Å": 2.13, "mean_Å": 2.2}, "Ti": {"count": 2, "shortest_Å": 3.26, "mean_Å": 3.32}}, "charge_e": 1.34, "volume_Å³": 21.8, "moment_μB": 0.0, "atoms_near": "N 0.13 0.94 -1.91; N -0.54 0.01 2.16; N 0.90 1.80 1.03; B 1.33 0.13 -2.16; B 0.51 1.03 2.35; N 0.44 -2.60 -1.05; B 2.04 2.09 -0.02; B 2.66 0.70 -1.29; N -2.27 -1.91 0.74; Ti -1.16 -1.78 2.47; Ti -0.68 -1.99 -2.65; N -3.15 1.00 -0.84; Ti -1.13 -3.30 0.04; N -2.20 -0.68 -2.68; N 1.23 -0.87 -3.27"}, "moving_most_across_the_top": "the guest", "at_the_end": {"neighbours": {"N": {"count": 2, "shortest_Å": 2.14, "mean_Å": 2.18}, "Ti": {"count": 4, "shortest_Å": 2.79, "mean_Å": 3.04}}, "charge_e": 0.79, "volume_Å³": 21.9, "moment_μB": 0.0}, "jump_Å": 3.01, "neighbours_left_behind": 7, "other_atoms_that_moved_over_1_Å": [], "band": [[0.0, 0.0], [0.4, 0.34], [0.8, 0.84], [1.5, 1.13], [2.1, 0.91], [2.8, 0.33], [3.0, 0.12]], "moved_with_spin": false, "rise_in_the_cell's_pressure_from_start_to_top_GPa": -0.74, "estimated_change_at_a_relaxed_volume_eV": {"barrier": 0.09}}, "notes_on_the_results": {"doubts": ["At the start, a host atom lies over 1 Å from its place in the hop of the host's own atom."]}}, {"hop": 3, "cell": 2, "between_sites_of": "Ti", "barrier_eV": {"r²SCAN": 0.64, "PBEsol": 0.39, "RPBE": 0.54}, "end_over_start_eV": {"r²SCAN": 0.44, "PBEsol": 0.23, "RPBE": 0.35}, "substitution_energy_eV": {"r²SCAN": 6.14, "PBEsol": 5.77, "RPBE": 5.58}, "binding_to_the_vacancy_eV": {"r²SCAN": 0.98, "PBEsol": 0.95, "RPBE": 0.87}, "activation_over_the_host's_own_atom_eV": {"r²SCAN": -0.91, "PBEsol": -1.06, "RPBE": -0.92}, "barrier_of_the_host's_own_atom_eV": {"r²SCAN": 0.56, "PBEsol": 0.5, "RPBE": 0.58}, "vacancy's_formation_energy_with_no_guest_eV": {"r²SCAN": 2.94, "PBEsol": 3.47, "RPBE": 2.65}, "log10_of_the_hop's_rate_per_s": {"100 °C": {"r²SCAN": 4.3, "PBEsol": 7.7, "RPBE": 5.6, "spread": 3.4}, "400 °C": {"r²SCAN": 8.4, "PBEsol": 10.2, "RPBE": 9.1, "spread": 1.8}}, "in_r²SCAN": {"with_no_vacancy": {"distance_from_the_site_Å": 0.2, "neighbours": {"B": {"count": 2, "shortest_Å": 2.32, "mean_Å": 2.42}, "N": {"count": 3, "shortest_Å": 2.17, "mean_Å": 2.24}, "Ti": {"count": 7, "shortest_Å": 2.75, "mean_Å": 3.06}}, "charge_e": 1.06, "volume_Å³": 16.3, "moment_μB": 0.0}, "at_the_start": {"neighbours": {"B": {"count": 2, "shortest_Å": 2.47, "mean_Å": 2.49}, "N": {"count": 2, "shortest_Å": 2.06, "mean_Å": 2.07}, "Ti": {"count": 4, "shortest_Å": 2.8, "mean_Å": 3.0}}, "charge_e": 1.17, "volume_Å³": 17.5, "moment_μB": 0.0, "atoms_near": "N -1.45 -1.28 0.72; N 1.39 0.31 1.50; B -2.14 -0.09 1.24; B 0.10 2.50 0.20; N 1.01 2.24 -0.96; B 2.58 -0.31 0.76; N 0.66 0.03 -2.69; Ti -2.57 -0.40 -1.05; N 2.60 -1.11 -0.46; Ti 1.44 -1.53 -1.98; Ti -2.14 2.02 0.46; N -1.72 0.68 2.39; N -2.13 1.60 -1.51; N 0.34 -2.90 -1.28; Ti 2.48 2.10 0.69; Ti 0.06 1.28 3.32"}, "at_the_top": {"neighbours": {"B": {"count": 1, "shortest_Å": 2.67, "mean_Å": 2.67}, "N": {"count": 4, "shortest_Å": 2.2, "mean_Å": 2.31}, "Ti": {"count": 3, "shortest_Å": 2.89, "mean_Å": 3.04}}, "charge_e": 1.25, "volume_Å³": 19.3, "moment_μB": 0.0, "cell's_moment_μB": 0.7, "atoms_near": "N 0.40 -1.71 -1.32; N -2.10 -0.19 0.70; N 2.36 -0.03 -0.37; N 1.24 1.39 1.60; B 2.41 0.82 0.82; B -2.14 1.15 1.13; N 0.51 1.05 -2.54; Ti 1.77 -0.31 -2.26; Ti -2.60 0.74 -1.07; B 1.23 -2.73 -0.66; N 1.71 -1.68 2.16; Ti -1.24 -2.85 -1.22; N -2.71 -1.34 -1.55; N -1.76 1.79 2.34; Ti -2.42 -1.59 1.88; B 1.68 -2.82 1.17; B -1.14 -3.14 1.10; N 0.87 3.30 -0.91; B -0.03 3.57 0.21"}, "moving_most_across_the_top": "the guest", "at_the_end": {"neighbours": {"N": {"count": 2, "shortest_Å": 2.15, "mean_Å": 2.15}, "Ti": {"count": 6, "shortest_Å": 2.83, "mean_Å": 3.2}}, "charge_e": 1.26, "volume_Å³": 18.4, "moment_μB": 0.0}, "jump_Å": 1.73, "neighbours_left_behind": 5, "other_atoms_that_moved_over_1_Å": [], "band": [[0.0, 0.0], [0.1, 0.08], [0.4, 0.37], [0.7, 0.46], [0.9, 0.47], [1.1, 0.61], [1.4, 0.48], [1.7, 0.41]], "moved_with_spin": false, "rise_in_the_cell's_pressure_from_start_to_top_GPa": -0.28, "estimated_change_at_a_relaxed_volume_eV": {"barrier": 0.01}}}, {"hop": 4, "cell": 3, "between_sites_of": "Ti", "barrier_eV": {"r²SCAN": 0.67, "PBEsol": 0.56, "RPBE": 0.62}, "end_over_start_eV": {"r²SCAN": -0.45, "PBEsol": -0.63, "RPBE": -0.52}, "substitution_energy_eV": {"r²SCAN": 5.94, "PBEsol": 5.69, "RPBE": 5.44}, "binding_to_the_vacancy_eV": {"r²SCAN": 0.47, "PBEsol": 0.37, "RPBE": 0.42}, "activation_over_the_host's_own_atom_eV": {"r²SCAN": -0.85, "PBEsol": -0.92, "RPBE": -0.84}, "barrier_of_the_host's_own_atom_eV": {"r²SCAN": 1.06, "PBEsol": 1.11, "RPBE": 1.04}, "vacancy's_formation_energy_with_no_guest_eV": {"PBEsol": 3.96, "RPBE": 3.14}, "log10_of_the_hop's_rate_per_s": {"100 °C": {"r²SCAN": 3.8, "PBEsol": 5.4, "RPBE": 4.6, "spread": 1.6}, "400 °C": {"r²SCAN": 8.1, "PBEsol": 9.0, "RPBE": 8.5, "spread": 0.9}}, "in_r²SCAN": {"with_no_vacancy": {"distance_from_the_site_Å": 0.2, "neighbours": {"B": {"count": 3, "shortest_Å": 2.44, "mean_Å": 2.48}, "N": {"count": 4, "shortest_Å": 2.11, "mean_Å": 2.35}, "Ti": {"count": 6, "shortest_Å": 2.62, "mean_Å": 2.95}}, "charge_e": 0.64, "volume_Å³": 17.7, "moment_μB": 0.0}, "at_the_start": {"neighbours": {"B": {"count": 2, "shortest_Å": 2.46, "mean_Å": 2.48}, "N": {"count": 2, "shortest_Å": 2.05, "mean_Å": 2.07}, "Ti": {"count": 3, "shortest_Å": 2.64, "mean_Å": 2.83}}, "charge_e": 0.88, "volume_Å³": 18.9, "moment_μB": 0.0, "atoms_near": "N -1.05 0.17 -1.76; N -1.32 0.21 1.60; B 0.89 2.25 -0.44; B -1.04 -1.19 1.93; N 2.17 1.42 -0.34; Ti 0.85 -2.36 0.83; Ti -1.16 2.10 1.21; N 2.30 -1.48 -0.40; B 1.71 -0.38 2.47; B -1.06 -0.87 -2.76; Ti 1.66 -1.55 -2.19; N 0.67 2.47 -1.88; N 0.54 3.17 0.70; Ti 3.45 -0.02 0.08; Ti 2.35 2.18 1.49; N -2.50 2.43 -0.65; N -0.55 -3.54 -0.13"}, "at_the_top": {"neighbours": {"B": {"count": 1, "shortest_Å": 2.32, "mean_Å": 2.32}, "N": {"count": 2, "shortest_Å": 2.02, "mean_Å": 2.07}, "Ti": {"count": 3, "shortest_Å": 2.86, "mean_Å": 3.07}}, "charge_e": 1.1, "volume_Å³": 20.3, "moment_μB": 0.0, "cell's_moment_μB": 1.0, "atoms_near": "N -0.97 0.77 -1.59; N -0.71 0.80 1.83; B -0.55 -0.63 2.16; N 2.51 -1.07 0.13; B -0.85 -0.32 -2.59; Ti 1.97 -0.99 -1.83; B 1.24 2.66 -0.29; N 2.37 1.77 -0.07; Ti -0.91 2.64 1.42; Ti 1.54 -2.54 1.27; N -0.04 -3.29 0.22; N -3.33 0.31 0.16; N 1.02 2.89 -1.70; B 0.98 -3.27 -0.86; N 0.87 -2.65 -2.17; Ti -1.38 -2.83 1.73; Ti -2.81 0.44 2.21"}, "moving_most_across_the_top": "the guest", "at_the_end": {"neighbours": {"B": {"count": 3, "shortest_Å": 2.47, "mean_Å": 2.55}, "N": {"count": 4, "shortest_Å": 2.15, "mean_Å": 2.35}, "Ti": {"count": 7, "shortest_Å": 3.04, "mean_Å": 3.22}}, "charge_e": 1.29, "volume_Å³": 16.5, "moment_μB": 0.0}, "jump_Å": 2.25, "neighbours_left_behind": 4, "other_atoms_that_moved_over_1_Å": [], "band": [[0.0, 0.0], [0.1, 0.09], [0.3, 0.42], [0.6, 0.57], [1.2, 0.24], [1.8, -0.14], [2.2, -0.36], [2.3, -0.41], [2.2, -0.51]], "moved_with_spin": false, "rise_in_the_cell's_pressure_from_start_to_top_GPa": -0.2, "estimated_change_at_a_relaxed_volume_eV": {"barrier": 0.02}}}], "run_times": ["r²SCAN relaxations and elastic bands in our DFT code, for a hop into a vacancy, 4 runs (119 atoms): 24 to 37 s each on one H200.", "searches for lower electronic states, and single points in r²SCAN, PBEsol and RPBE, in our DFT code, 6 runs (119 to 120 atoms): 26 to 88 s each on one H200.", "a search for paths on the learned potential PET-MAD-S 1.6, 4 runs (119 atoms): 620 to 780 s each on 4 vCPUs (AMD EPYC).", "r²SCAN relaxations and elastic bands in our DFT code, for a hop into a vacancy, 4 runs (119 atoms): 26 to 54 s each on one H100.", "searches for lower electronic states, and single points in r²SCAN, PBEsol and RPBE, in our DFT code, 9 runs (119 to 120 atoms): 30 to 100 s each on one H100.", "r²SCAN relaxations in our DFT code, of a guest on the host's site, 4 runs (120 atoms): 118 to 210 s each on 8 vCPUs (AMD EPYC 9755).", "r²SCAN relaxation of an element's crystal in our DFT code, 2 runs (2 atoms): 12 to 18 s each on 8 vCPUs (AMD EPYC).", "PBEsol relaxation of an element's crystal in our DFT code, 2 runs (2 atoms): 8 to 12 s each on 8 vCPUs (AMD EPYC).", "RPBE relaxation of an element's crystal in our DFT code, 2 runs (2 atoms): 8 to 16 s each on 8 vCPUs (AMD EPYC)."]}